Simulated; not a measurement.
{"formula": "LaZrGe3", "space_group": "P6_3/mmc", "property": "orbital make-up of the electronic states", "method": {"name": "r²SCAN, with Löwdin's projections of the states", "program": "our DFT code", "known_error": "In our tests on 61 crystals, our DFT code and VASP agreed within 0.05 eV on a centre and 1 point on a share nine times in ten, but another choice of orbitals often changes a share by 10 to 60% of itself, and typically moves a centre by 0.1 eV, or by 0.3 for an early metal's d and 0.7 for a metal's p."}, "notes": ["Our DFT code projects the states on free atoms' orbitals, made orthogonal by Löwdin's method, and our own script averages over energy, so counts and shares are approximate.", "A shell's centre is the mean energy of the middle 80% of its filled states, over all its element's atoms, and its marks are the means around their 10% and 90% points. Its count includes its share of the bonds, so a formally empty shell has one too.", "Energies are from the Fermi level, and states are counted down to −12 eV, or −17 for La 5d, Zr 4d, Ge 4s and Ge 4p. A shell may have gaps between its marks, so its centre is a mean and needn't be a level. Weight in a distant band can pull a mark far out, and the centre too.", "Densities of states are of both spins, and are converged to about 5%, except beside narrow peaks and in dips. Those at the Fermi level are averaged over about 0.1 eV, so beside a steep edge they take in its tail.", "The rest of the states lies in shells that aren't named, such as most elements' outer s, or in no orbital, as between the atoms. Most metals' empty p shells aren't projected on, so their neighbours' counts and shares take in part of that weight.", "The d shell of La is wide enough to take in part of the neighbours' states, so its weight in the filled states and at the Fermi level can be too high.", "The f shell of La is empty in the free atom, so its count is mixed in from other states, and its weight in the filled states and at the Fermi level depends much on the projection."], "structure": {"cell": {"a": 6.447, "c": 6.194}, "sites": [["La", "2c", "1/3", "2/3", 0.25], ["Zr", "2a", 0, 0, 0], ["Ge", "6h", 0.797, 0.594, 0.25]], "relaxed_in": "r²SCAN", "starting_structure": "a calculated one from the Alexandria database"}, "values": {"filled_shells": {"La 5d": {"electrons_per_atom": 2.0, "centre_eV": -2.92, "lower_mark_eV": -8.4, "upper_mark_eV": -0.9}, "La 4f": {"electrons_per_atom": 0.2, "centre_eV": -1.47, "lower_mark_eV": -4.9, "upper_mark_eV": -0.4}, "Zr 4d": {"electrons_per_atom": 3.2, "centre_eV": -2.17, "lower_mark_eV": -6.2, "upper_mark_eV": -0.7}, "Ge 4s": {"electrons_per_atom": 1.3, "centre_eV": -8.72, "lower_mark_eV": -11.3, "upper_mark_eV": -6.0}, "Ge 4p": {"electrons_per_atom": 2.8, "centre_eV": -2.87, "lower_mark_eV": -6.8, "upper_mark_eV": -1.0}}, "states_at_the_fermi_level_per_eV_per_atom": 0.25, "mean_states_per_eV_per_atom_in_ranges_from_the_fermi_level": {"−1.5 to 0 eV": 0.53, "−0.3 to 0 eV": 0.18, "0 to 0.3 eV": 0.27, "0 to 1.5 eV": 0.47}, "shares_at_the_fermi_level_percent": {"Zr 4d": 36, "Ge 4p": 33, "La 5d": 15, "La 4f": 7, "Ge 4s": 4, "the rest": 4}, "states_at_the_fermi_level_per_eV_per_atom_of_its_element": {"La 5d": 0.19, "La 4f": 0.09, "Zr 4d": 0.45, "Ge 4s": 0.017, "Ge 4p": 0.14}}, "ground_state": {"method": "r²SCAN", "program": "our DFT code", "energy_above_hull_meV_per_atom": 2, "magnetic_order": "none"}, "notes_on_the_results": {"notes": ["Within 1.5 eV of the Fermi level the density of states, per eV and atom and averaged over about 0.1 eV, is highest (1.06) at −0.95 eV. It stays above half of that from −1.58 to −0.73 eV, which reaches beyond those 1.5 eV. Within 1.5 eV of the Fermi level it is lowest (0.14) at −0.25 eV."]}, "run_times": {"this_property": ["Our DFT code, r²SCAN single point with density of states (10 atoms, 294 k-points, 1,584-point k-mesh for the density of states): 17 s on 16 vCPUs (AMD EPYC)."]}}